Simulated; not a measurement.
{"formula": "SrCaSn3", "space_group": "Cmcm", "property": "optical response and colour of a metal", "method": {"name": "r²SCAN", "program": "dft", "known_error": "In our tests on 21 metals, its reflectance near 633 nm missed the measured one by 4 percentage points in the median, but by 19 to 28 in copper, TiN and AuAl₂, and in an earlier test by 38 in VN."}, "notes": ["The spectrum is that of independent particles, without local fields or spin–orbit coupling. The free electrons' damping isn't calculated, but taken as 0.1 eV. The transitions between bands are smeared by 0.1 eV, and their lifetimes, which would smooth peaks and dips, are left out.", "A reflectance is a flat surface's at normal incidence, and the colour is that of its mirror reflection in daylight. They and ε are means over polarisations. The film is free-standing and has that mean ε, and the sunlight is AM1.5G. The sphere is far smaller than the wavelength, and a value for a range is a mean over photon energy. The dip is the lowest clear local minimum from 390 to 750 nm, and its place is only rough.", "The lowest plasmon is taken as the first energy at which ε₁ rises through zero with an ε₂ under 2, or under 5 if that zero is sharp. The strongest peak of energy loss can lie far higher. Over 8 eV ε₁ often grazes zero, so the plasmon can be many eV wide, and another zero could have counted. Its energy hasn't been tested against measurement."], "values": {"unscreened_plasma_energy_of_free_electrons_eV": 3.05, "least_unscreened_plasma_energy_over_polarisations_eV": 1.96, "polarisation_of_plasmon_and_onset": "along c", "lowest_plasmon_eV": 11.76, "interband_onset_eV": null, "reflectance_percent": {"450 nm": 48, "550 nm": 42, "633 nm": 46, "650 nm": 47}, "permittivity_at_633_nm": {"ε1": -1.5, "ε2": 14}, "dip_in_reflectance": {"wavelength_nm": 560, "reflectance_percent": 42}, "interband_ε2": {"0.5 eV": 22, "0.75 eV": 19, "1 eV": 23, "1.25 eV": 19, "1.5 eV": 22, "2 eV": 13, "3 eV": 13, "5 eV": 5.1}, "plasmonic_quality_−ε1/ε2_at_633_nm": 0.11, "colour_CIELAB": {"L*": 72, "a*": 3, "b*": -4, "C*": 5}, "sunlight_absorbed_by_an_opaque_piece_percent": 51, "daylight_through_a_10_nm_film_percent": 33, "width_of_hyperbolic_range_eV": 0.0, "absorption_of_a_small_sphere_in_water_um2_per_um3": {"400 to 700 nm": 12, "700 to 1350 nm": 8.3}, "mean_interband_ε2_from_800_to_2500_nm": 21}, "structure": {"cell": {"a": 4.771, "b": 30.542, "c": 4.458}, "sites": [["Sr", "4c", 0, 0.0799, 0.25], ["Ca", "4c", 0, 0.7956, 0.25], ["Sn", "4c", 0, 0.3715, 0.25], ["Sn", "4c", 0, 0.4712, 0.25], ["Sn", "4c", 0, 0.6895, 0.25]], "relaxed_in": "r²SCAN", "starting_structure": "a calculated one from the Alexandria database"}, "ground_state": {"method": "r²SCAN", "program": "dft", "energy_above_hull_meV_per_atom": 70, "magnetic_order": "none"}, "notes_on_the_results": {"notes": ["The free electrons' plasma energy is 3.05 eV (3.5 along a, 2.0 along b and 3.5 along c). The plasmon is given for light polarised along c, where the crystal conducts best. That polarisation's ε₁ first rises through zero at 0.75 eV, but with an ε₂ of 10 that is too damped to count as a plasmon. The lowest zero that is sharp, or has little loss, is the plasmon at 11.76 eV.", "Up to 8 eV, the mean ε₂ of the transitions between bands has local peaks of 23 at 1.0 eV and 25 at 1.6 eV. For light polarised along c, the ε₂ of the transitions between bands is already over 1 at 0.3 eV, the lowest energy that is looked at, so no onset is given. A clear window, in which it stays under 1 just above the plasmon, is looked for only where the plasmon lies under 5 eV.", "At 633 nm, by axis, ε is 5.3 + 3.5i along a, −14 + 20i along b and 3.9 + 18i along c. Depending on the polarisation, it reflects 21% along a, 69% along b and 48% along c, a contrast of 49 points by the unrounded values.", "Between 0.5 and 5 eV, a small sphere of it in water absorbs with its most prominent peak at 1.25 eV, where its cross-section for each volume is 12 μm² per μm³ and ε is −1.9 + 4.4i for the polarisation that absorbs most. By 5 eV that cross-section has risen further, to 103. The sphere's plasmon needs ε₁ near −3.5 and a small ε₂.", "From 1.60 eV to 4.26 eV, ε₁ is negative for one polarisation and positive for another, and that is the widest of several such stretches. But to count as hyperbolic it has to be larger in size than ε₂ in both, and no such range is 0.05 eV wide. Within that stretch it comes nearest at 2.88 eV, where ε is 7.1 + 5.1i along a, −9.4 + 12i along b and −0.14 + 23i along c."]}, "run_times": {"this_property": ["r²SCAN single point with independent-particle optics (10 atoms, 196 k-points, 171 bands, k·p interpolation between the k-points): 5.0 min on 4 vCPUs (Intel Xeon)."]}}